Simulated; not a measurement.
{"formula": "CaCo2O4", "space_group": "Pnma", "property": "point defect", "of": {"defect": "Co on Ca's site"}, "method": {"name": "HSE06 supercell at one k-point, with the atoms held where r²SCAN left them after a search in PBEsol, and corrected for its size", "program": "VASP 6.6.1, with our DFT code for the band gap and the permittivities, and pydefect 0.10.1 for the correction"}, "notes": ["Charges from +3 to −1 were calculated, in a supercell of 112 atoms whose images lie 10.5 Å apart. There, at one mean-value k-point, away from Γ, VASP relaxed 30 defect structures with PBEsol, and then, with r²SCAN, the best at each charge that the defect held. A relaxation stops, often at its first step in the second functional, once it is predicted to gain under 4 meV more in the first or 8 meV in the second, and that gain is counted. One that runs out of steps may have up to 50 meV left. The size correction (after Kumagai and Oba) uses a static permittivity of 11.4 to 11.6 by axis.", "Where Co has a partly filled d or f shell, its levels are less sure, since its structures and spins come from semilocal functionals, and a hybrid too can misplace such a shell. This method has missed carriers that trap themselves on low-spin Co in its oxides, so it may miss one on Co here, and a level near a band edge may in truth be deeper.", "Only the nearest neighbours are listed, so longer bonds may be left out. The host's Co may turn high-spin beside a defect, which wasn't sought, so lower states may have been missed.", "HSE06 may make the gap of a non-magnetic compound of Co far too wide, as it does pyrite's by over 1 eV, so levels may lie nearer one edge or both than is given.", "The remaining notes are on the crystal's structure and ground state.", "A real form can lie above another if it is made at high pressure or temperature. DFT can also misrank two forms, as r²SCAN puts rutile above anatase, and hcp Co above bcc.", "The gap in r²SCAN is typically 20 to 30% too narrow, by our tests."], "caution": "Some of these results are doubtful; see the notes after them.", "values": {"host_band_gap_eV": 3.56, "stable_charges": null, "transition_levels": [{"charges": "0/-1", "above_valence_band_eV": null, "below_conduction_band_eV": null}]}, "structure": {"cell": {"a": 8.763, "b": 2.899, "c": 10.244}, "sites": [["Ca", "4c", 0.2385, 0.25, 0.1638], ["Co", "4c", 0.056, 0.25, 0.3883], ["Co", "4c", 0.0844, 0.25, 0.9024], ["O", "4c", 0.0804, 0.25, 0.5719], ["O", "4c", 0.3026, 0.25, 0.8453], ["O", "4c", 0.3862, 0.25, 0.5235], ["O", "4c", 0.4681, 0.25, 0.288]], "relaxed_in": "r²SCAN", "starting_structure": "a calculated one from the Materials Project"}, "ground_state": {"method": "r²SCAN", "program": "our DFT code", "energy_above_hull_meV_per_atom": 34, "magnetic_order": "none"}, "notes_on_the_results": {"notes": ["VASP then ran HSE06 on three of the defect's structures and on the perfect cell, with the atoms held. Those are the states that were stable in r²SCAN or might become so, with any other spin that lay lowest in PBEsol but that neither of the two could hold, and the hybrid hasn't tested any other charge. The valence-band top is the perfect cell's highest level, moved by r²SCAN's step from its k-point to the true top, and the gap of 3.6 eV is HSE06's by our DFT code.", "The study in r²SCAN has these doubts. At a charge of 0 the search missed a lower structure, that of the next charge, so its energy and levels aren't settled. That charge may be the lowest in mid-gap, so the energy there isn't settled. The hybrid ran only on its structures, so a level beside a charge of 0 isn't settled here either.", "As the Fermi level rises through the gap, the defect's charge seems to go from 0 to −1. (0/−1) isn't settled, and came out 2.73 eV above the valence-band top and 0.83 eV below the conduction-band bottom. No positive state was found to be stable in the gap.", "Counting from the valence-band top, the study from r²SCAN's energies, in the same gap, has (+1/0) at 0.53 eV; (0/−1) at 2.62 eV. Not all of that study's levels are settled.", "At a charge of 0, with three unpaired electrons and 89% of the atoms' spin on one Co, it has 5 O at 1.98 to 2.41 Å, where Ca had 8 O at 2.32 to 2.42 Å and 1 Co at 2.80 Å (of which 1 Co is now 3.56 Å away and 4 O are now 2.76 to 3.15 Å away), and lies 0.9 Å off the site. At a charge of −1, with four unpaired electrons and 66% of the atoms' spin on one Co, it has 8 O at 2.09 to 2.46 Å and 1 Co at 2.71 Å, where Ca had 8 O at 2.32 to 2.42 Å and 1 Co at 2.80 Å.", "At a charge of −1, HSE06 leaves a force of 1.7 eV/Å, net of any in the perfect cell, on an atom, so that state might gain up to some tenths of an eV by relaxing.", "The remaining notes are on the crystal's structure and ground state.", "The crystal lies 34 meV per atom above another structure of this formula, one from the Materials Project in space group Pmmn."], "on_the_method": {"known_error": "This sort of defect wasn't checked systematically, but donors' levels deeper than 0.1 eV were 0.3 eV from measured ones on average, and anion vacancies' 0.5 eV."}}, "run_times": {"this_property": ["Our DFT code, r²SCAN single point (28 atoms, 40 k-points): 13 s on 4 vCPUs (AMD EPYC).", "Our DFT code, HSE06 single point with band energies (28 atoms, 81 k-points, bands at 4 k-points): 5.1 min on 16 vCPUs (AMD EPYC).", "Our DFT code, r²SCAN single point with band energies (28 atoms, 108 k-points, bands at 4 k-points): 30 s on 4 vCPUs (AMD EPYC).", "Our DFT code, r²SCAN DFPT Γ-point phonons, permittivity and Born charges with their ground state (28 atoms, 108 k-points, further k-points of its own for the field's response): 1.9 min on 16 vCPUs (AMD EPYC).", "pydefect, finite-size charge corrections, 29 runs: 2 to 3 s each on 4 vCPUs (AMD EPYC), summing to 80 s.", "Its runs, timed or not, include those on the perfect crystal, and the semilocal search for the defect's structures."]}}